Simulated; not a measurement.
{"formula": "V2FePd", "space_group": "P4/mmm", "property": "Bader charges", "method": {"name": "r²SCAN, with Bader's analysis of the density", "program": "our DFT code", "known_error": "In our tests on over 100 crystals, our DFT code's and VASP's mean charges of an element differed by 0.01 e in the median, and by about 0.3 e at most, in perchlorates, where our DFT code's match a calculation with all the electrons."}, "notes": ["A Bader charge is not an oxidation state: in a salt it's usually smaller, and in an alloy it also counts how the atoms share the space.", "Our own script averages the atoms' charges, and gives any maximum of the density on a bond between two like atoms of a non-metal or metalloid to those atoms.", "Electrons between the atoms, as in an electride, count as an atom's unless the density has a maximum there.", "The remaining notes are on the crystal's structure and ground state.", "r²SCAN puts the magnetic metals Cr, Fe and Co too low in energy beside many of their compounds, so one that has been made can seem unstable, most of all where that element is among its competing phases.", "r²SCAN can give a metal moments that are too large, or that the real one lacks, and can choose the wrong order."], "caution": "The crystal's structure or ground state is in some doubt; see the notes after the results.", "structure": {"cell": {"a": 2.709, "c": 7.026}, "sites": [["V", "2g", 0, 0, 0.2221], ["Fe", "1c", 0.5, 0.5, 0], ["Pd", "1d", 0.5, 0.5, 0.5]], "relaxed_in": "r²SCAN", "starting_structure": "a calculated one from the Alexandria database"}, "values": {"mean_charges_e": {"V": 0.87, "Fe": -0.85, "Pd": -0.89}, "mean_basin_volumes_Å3": {"V": 10.3, "Fe": 13.5, "Pd": 17.4}}, "ground_state": {"method": "r²SCAN", "program": "our DFT code", "energy_above_hull_meV_per_atom": 135, "magnetic_order": "antiferromagnetic", "kind_of_order_is_decided_in_this_method": false}, "notes_on_the_results": {"notes": ["The remaining notes are on the crystal's structure and ground state.", "The magnetic order is undecided, since the lowest states are too close to rank with confidence."]}, "run_times": {"this_property": ["Our DFT code, r²SCAN single point with Bader charges (8 atoms, 2,304 k-points, spin-polarised): 29 s on 16 vCPUs (AMD EPYC)."]}}